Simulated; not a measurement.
{"formula": "Li2Rh3B2", "space_group": "Pbam", "property": "Seebeck coefficient against doping and temperature", "of": {"carriers": "holes"}, "method": {"name": "Boltzmann equation at a constant relaxation time, on HSE06's bands with spin–orbit coupling, as our own script fitted them to its levels and r²SCAN's", "program": "The DFT code and BoltzTraP2 26.3.1", "known_error": "In our tests on five undoped semimetals at 300 K, it had the wrong sign in two, and missed the measured coefficients by 8 to 79 μV/K, while it gave another, Fe₂VAl, a false gap of about 1 eV. In later tests with the DFT code on ScAs and WSi₂, whose bands overlap by over 1 eV, it had the right signs, and missed their small coefficients by up to 7 μV/K. Our only test on a doped crystal whose bands overlap by over 0.1 eV in r²SCAN was Cu₃SbSe₄, which is really a semiconductor, and there it missed measured coefficients by up to 370 μV/K."}, "notes": ["Each mass is that of one parabolic band with as many holes and the same conductivity or Seebeck coefficient. Those are of the holes alone, and count the undoped crystal's own among them. The Seebeck mass is null where no such band was found.", "The values without an axis are for grains of all orientations side by side.", "While one sign of carrier conducts, the coefficient depends on how the relaxation time changes with energy, and not on its length. The second set of values has scattering in proportion to the density of states, which in doped crystals missed measurements by more, nearly always falling short, and sometimes had the wrong sign. Among undoped semimetals it had the measured sign in CoSi, NbP, NbAs, TaAs and ScAs, but on r²SCAN's bands not in Fe₂VAl.", "Doping only moves the Fermi level in the static crystal's bands, which is crude at 10²¹ per cm³. Phonon drag and polarons are left out, and whether the crystal can be so doped or so heated isn't calculated."], "caution": "Some of these results are doubtful; see the notes after them.", "values": {"seebeck_coefficient_microvolt_per_K": null}, "structure": {"cell": {"a": 5.753, "b": 9.461, "c": 2.828}, "sites": [["Li", "4g", 0.161, 0.4256, 0], ["Rh", "2b", 0, 0, 0.5], ["Rh", "4h", 0.1664, 0.7216, 0.5], ["B", "4g", 0.0631, 0.1688, 0]], "relaxed_in": "r²SCAN", "starting_structure": "a calculated one from the Materials Project"}, "ground_state": {"method": "r²SCAN", "program": "dft", "energy_above_hull_meV_per_atom": 0, "magnetic_order": "none"}, "notes_on_the_results": {"notes": ["The fit to HSE06's levels misses by more than our check allows. The interpolation misses further points by about 14 meV and puts a band edge 41 meV beyond every calculated level, which is more than our check allows. So the figures are only a guide, and aren't counted as this crystal's values.", "The bands are r²SCAN's, corrected by a fit to HSE06's own levels at 66 k-points. Near the edges the fit misses a point that is left out of it by about 35 meV, on average.", "The bands have an overlap of 2.94 eV, against an overlap of 2.13 eV in r²SCAN with spin–orbit coupling. A narrow gap or an overlap can change much with the method, and these results with it. HSE06 was made self-consistent on a thin k-mesh, which can widen a narrow gap by about 0.05 eV.", "Within 0.3 eV of their top, the valence bands have maxima at a point near k = (0.5, 0.5, 0.38) (2 valleys) and at a point near k = (0, 0.5, 0.33) (2 valleys, 0.23 eV lower). Here k is in the reciprocal axes of the conventional cell. Valleys with a barrier of under 15 meV between them count as one.", "BoltzTraP2 interpolated the bands from 817 k-points that symmetry leaves distinct, and misses further points in and around the overlap by about 14 meV.", "If the real crystal has a gap, even HSE06 may leave it too narrow or closed, since the structure was relaxed without one, which can move the bonds that set it.", "The undoped crystal's own electrons and holes change the coefficient by 10 μV/K or more up to 10²¹ per cm³ at 300 K, up to 10²¹ at 600 K and up to 10²¹ at 900 K, and the second set's often at heavier doping and lower temperature too. Those values, of which some even have their sign reversed, hang on the overlap, and on giving electrons and holes the same relaxation time.", "The undoped values hang on the overlap, and the coefficient above all on the assumption that electrons and holes have the same relaxation time.", "The highest power factor is sought among the dopings of 10¹⁷ to 10²¹ per cm³ that give the coefficient the carriers' own sign, and leave the Fermi level within 0.5 eV of the overlap. At 300, 600 and 900 K it is still rising at one of those limits. At 300, 600 and 900 K its coefficient is under 100 μV/K in size, so the carriers' own conduction of heat would leave a poor thermoelectric."]}, "run_times": {"this_property": ["r²SCAN+SOC single point with band energies, 15 runs (14 atoms, 300 k-points): from 15 s (bands at 12 k-points) to 44 s (bands at 86 k-points) on 16 vCPUs, summing to 6.8 min.", "Gaussian-process model of a hybrid's correction to the bands, 5 runs: 1 s each on 4 vCPUs (Intel Xeon), summing to 5 s.", "HSE06+SOC single point with band energies, 4 runs (14 atoms, 30 k-points, light settings): from 59 s to 69 s (both of those: bands at 12 k-points) on 16 vCPUs (Intel Xeon), summing to 4.4 min.", "BoltzTraP2, band interpolation and Boltzmann transport (14 atoms, 24 bands, 817 irreducible k-points): 31 s on 4 vCPUs (Intel Xeon).", "BoltzTraP2, band interpolation and search for valleys (14 atoms, 24 bands, 817 irreducible k-points): 17 s on 4 vCPUs (Intel Xeon).", "Together these used 3.0 vCPU-hours."]}}